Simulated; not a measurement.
{"reaction": "ZrCl3(NHiPr) → ZrHCl3 + HN=CMe2", "what": "β-Hydride elimination from NHiPr in trichloro(isopropylamido)zirconium, in the gas", "ligands": {"NHiPr": "isopropylamido"}, "about": "Each species is calculated as one uncharged molecule in vacuum, in its lowest form found, whatever its form in a real solid, liquid or vapour. Molecules are chosen to fill series, and some have never been made.", "series": ["β-Hydride elimination from NHiPr in MCl3(NHiPr), in the gas", "β-Hydride elimination from X in ZrCl3X, in the gas"], "method": {"program": "The DFT code, in Gaussian basis sets, with all electrons and scalar relativity (X2C).", "structures": "Shapes, conformers and spins were searched with the learned potential OrbMol-v2. The lowest few of each spin were then relaxed in PBE0-D3(BJ), which also gave the harmonic vibrations. That used x2c-TZVPPall on C and H, and the energies' basis on other atoms.", "energies": "Single points on those structures, each with a search for lower electronic states, in x2c-TZVPPall (quadruple zeta from K on) with added diffuse functions, and with no counterpoise correction. Open shells are unrestricted, and so is a singlet where that lowers it. Each species has the spin that is lowest in ωB97M-V, which is the main method. ωB97M(2) is a double hybrid.", "CCSD(T)": "On restricted Hartree–Fock orbitals, in x2c-TZVPPall, plus MP2's change on going to x2c-QZVPPall with added diffuse functions. Hf to Hg instead have cc-pwCVTZ-PP and cc-pwCVQZ-PP, with core potentials. The valence is correlated, with any shells just under it, and the rest is frozen. It isn't extrapolated to a complete basis.", "thermal_terms": "An ideal gas at 1 bar, of rigid rotors with PBE0-D3(BJ)'s unscaled harmonic vibrations. The entropy of modes under about 100 cm⁻¹ is damped by Grimme's formula. Only one conformer counts, so entropies and free energies of floppy molecules are rough. All the methods share these terms, and the spin–orbit shift.", "charges_and_bond_orders": "Intrinsic charges and spin populations come from the DFT code's own form of intrinsic atomic orbitals, and bond orders are Wiberg–Mayer indices in similar orbitals.", "spin_orbit_coupling": "Its shift is that of self-consistent two-component PBE0, in a triple-zeta basis with spin–orbit core potentials on heavy atoms. A light degenerate radical has its first-order lowering instead, and a free F, Cl or Br atom has its hydride's shift plus that lowering (an atom's from the DFT code's built-in PBE atom)."}, "check_against_measurements": "This kind of step is unchecked, as the check had no such case. On 16 measured enthalpies of reductive elimination (of H2, CH4, SiH4 or a halogen, mostly from groups 13 and 14), ωB97M-V is off by a mean of 11 kJ/mol (3.7%), and passes the marks that were set beforehand.", "check_of_the_search": "Of 139 random reactions that were searched again, with 2.5 times the effort and other random starts, 0 of 263 species and 2 of 32 saddles came out over 4 kJ/mol lower. The largest fall in a barrier was 41 kJ/mol (13%). The reaction enthalpies moved by a mean of 0.1 kJ/mol (0.04%). That leaves out 1 whose repeat hadn't ended.", "products_less_reactants": {"enthalpy_at_298_K_kJ_per_mol": {"ωB97M-V": 211.3, "PBE0-D3(BJ)": 222.8, "r²SCAN-D4": 218.5, "ωB97M(2)": 219.4, "CCSD(T)": 217.2}, "agreement": "The 5 values agree on its sign. They span 12 kJ/mol, or 5% of ωB97M-V's.", "its_parts_kJ_per_mol": {"ωB97M-V electronic energy": 229.4, "spin–orbit shift": 0.0, "PBE0-D3(BJ) zero-point energy": -18.4, "heating to 298 K": 0.3}, "PBE0-D3(BJ)_entropy_at_298_K_J_per_mol_K": 174, "ωB97M-V_Gibbs_energy_at_1_bar_kJ_per_mol": {"298 K": 159, "500 K": 122, "700 K": 84}, "D3(BJ)_dispersion's_part_of_PBE0's_value_kJ_per_mol": 16.1}, "barrier": {"path": "One step, in the reactant's spin, in which a hydrogen moves from the ligand's β carbon to the centre, through a four-membered ring. No other mechanism was searched, and one may be faster.", "search": "It's the lowest found in 16 tries with the learned potential OrbMol-v2, refined in PBE0-D3(BJ). It was followed downhill to both sides in PBE0-D3(BJ) too.", "check_against_measurements": "This reaction counts as unchecked, as the check had too few cases like it. A check on 9 measured activation energies (of β-hydride elimination from alkyls of B, Al and Ga, and of the decay of SiH4, Si2H6 and GeH4) missed its marks, as only 5 gave a saddle in PBE0. With ωB97M-V added for such saddles, 9 of the same cases give one, and ωB97M-V is off by a mean of 10 kJ/mol (6.3%), and most on Si2H6, whose saddle lies under its products. Its changes between like molecules are 83% off, and too few are clear for a verdict.", "notes": ["In enthalpy the saddle lies below the separate products, so parting those takes more than this barrier."], "from_the_separate_reactants_to_the_saddle_without_tunnelling": {"enthalpy_at_298_K_kJ_per_mol": {"ωB97M-V": 145.3, "PBE0-D3(BJ)": 149.8, "r²SCAN-D4": 143.6, "ωB97M(2)": 151.3, "CCSD(T)": 151.6}, "agreement": "The 5 values agree on its sign. They span 8 kJ/mol, or 5% of ωB97M-V's.", "its_parts_kJ_per_mol": {"ωB97M-V electronic energy": 159.1, "spin–orbit shift": 0.0, "PBE0-D3(BJ) zero-point energy": -12.1, "heating to 298 K": -1.7}, "PBE0-D3(BJ)_entropy_at_298_K_J_per_mol_K": -8, "ωB97M-V_Gibbs_energy_at_1_bar_kJ_per_mol": {"298 K": 148, "500 K": 148, "700 K": 148}, "D3(BJ)_dispersion's_part_of_PBE0's_value_kJ_per_mol": -1.8}, "saddle_in_PBE0-D3(BJ)": {"imaginary_wavenumber_cm⁻¹": 189, "breaking": [{"bond": "C–H", "length_Å": 1.982, "order": 0.15}, {"bond": "Zr–N", "length_Å": 2.263, "order": 0.46}], "forming": [{"bond": "Zr–H", "length_Å": 1.871, "order": 0.66}], "moving_hydrogen's_intrinsic_charge_e": -0.24, "centre's_intrinsic_charge_e": 1.23, "atoms_Å": "Zr 0.000 0.000 0.000; Cl -1.414 1.645 -0.947; Cl 1.549 1.383 1.114; Cl 1.388 -1.315 -1.359; C -0.816 -3.026 1.334; C -1.722 -1.855 1.130; C -2.729 -1.593 2.201; N -1.821 -1.342 -0.070; H -0.038 -3.071 0.574; H -0.374 -3.025 2.328; H -1.431 -3.927 1.233; H -0.286 -0.633 1.738; H -2.257 -1.572 3.182; H -3.450 -2.416 2.200; H -3.264 -0.659 2.035; H -2.612 -0.705 -0.148"}}, "rates": {"method": "Transition-state theory for this one path, with no tunnelling or recrossing. It's capped where the step or its reverse would outrun the collisions of hard spheres 5 Å across. It's the forward rate alone, in the high-pressure limit, so a small molecule at a reactor's pressure can be far slower, and a surface far faster. The rates aren't checked against measurements, and an error of 10 kJ/mol changes one 8-fold at 300 °C. The methods share their entropies, whose error can be tenfold too, and isn't in the spread.", "200 °C": {"log10_of_the_rate_per_s": {"ωB97M-V": -4.2, "PBE0-D3(BJ)": -5.5, "r²SCAN-D4": -5.0, "ωB97M(2)": -5.1, "CCSD(T)": -4.9}, "spread_across_methods_in_powers_of_ten": 1.3, "in_ωB97M-V": {"set_by": "the products' parting", "ΔH_kJ_per_mol": 210, "log10_of_the_prefactor_of_exp(−ΔH/RT)_per_s": 19.0}}, "300 °C": {"log10_of_the_rate_per_s": {"ωB97M-V": -0.4, "PBE0-D3(BJ)": -1.2, "r²SCAN-D4": -0.8, "ωB97M(2)": -1.0, "CCSD(T)": -1.0}, "spread_across_methods_in_powers_of_ten": 0.7, "in_ωB97M-V": {"set_by": "the saddle", "ΔH_kJ_per_mol": 144, "log10_of_the_prefactor_of_exp(−ΔH/RT)_per_s": 12.7}}, "400 °C": {"log10_of_the_rate_per_s": {"ωB97M-V": 1.7, "PBE0-D3(BJ)": 1.3, "r²SCAN-D4": 1.8, "ωB97M(2)": 1.2, "CCSD(T)": 1.2}, "spread_across_methods_in_powers_of_ten": 0.6, "in_ωB97M-V": {"set_by": "the saddle", "ΔH_kJ_per_mol": 144, "log10_of_the_prefactor_of_exp(−ΔH/RT)_per_s": 12.8}}}, "species": [{"species": "ZrCl3(NHiPr)", "name": "trichloro(isopropylamido)zirconium", "formula": "C3H8Cl3NZr", "spin": "singlet", "starts_relaxed": {"by the learned potential": 24, "by DFT, until clearly higher": 2}, "in_PBE0-D3(BJ)": {"bonds_to_the_centre": [{"ligand": "Cl", "count": 1, "distances_Å": {"Zr–Cl": 2.338}, "bond_order": 1.02, "relaxed_force_constant_N_per_m": 231, "ligand's_intrinsic_charge_e": -0.36}, {"ligand": "Cl", "count": 2, "distances_Å": {"Zr–Cl": 2.351}, "bond_order": 0.96, "relaxed_force_constant_N_per_m": 221, "ligand's_intrinsic_charge_e": -0.39}, {"ligand": "NHiPr", "count": 1, "distances_Å": {"Zr–N": 1.972}, "bond_order": 1.18, "relaxed_force_constant_N_per_m": 358, "ligand's_intrinsic_charge_e": -0.18}], "angles_degrees": {"Cl–Zr–Cl": [109, 113], "Cl–Zr–N": [106, 108]}, "centre's_charge_e": {"intrinsic": 1.31, "Bader": 2.38}, "dipole_moment_D": 3.53, "highest_filled_level_eV": -7.76, "orbital_gap_eV": 5.73, "zero_point_energy_kJ_per_mol": 297.8, "entropy_at_298_K_J_per_mol_K": 468, "strongest_harmonic_infrared_bands_[cm⁻¹,km/mol]": [[404, 97], [415, 96], [536, 88], [674, 61], [1085, 83]], "atoms_Å": "Zr 0.000 0.000 0.000; Cl -0.805 1.002 -1.953; Cl 0.342 1.523 1.758; Cl 1.969 -1.242 -0.328; C -1.072 -3.538 1.539; C -1.123 -2.049 1.843; C -2.143 -1.710 2.916; N -1.367 -1.276 0.627; H -0.313 -3.752 0.786; H -0.842 -4.110 2.440; H -2.039 -3.879 1.161; H -0.132 -1.750 2.217; H -1.931 -2.251 3.840; H -3.148 -1.989 2.586; H -2.137 -0.641 3.131; H -2.264 -1.484 0.203"}}, {"species": "ZrHCl3", "name": "trichlorohydridozirconium", "formula": "HCl3Zr", "spin": "singlet", "starts_relaxed": {"by the learned potential": 16, "by DFT, until clearly higher": 3}, "in_PBE0-D3(BJ)": {"bonds_to_the_centre": [{"ligand": "H", "count": 1, "distances_Å": {"Zr–H": 1.824}, "bond_order": 0.87, "relaxed_force_constant_N_per_m": 175, "ligand's_intrinsic_charge_e": -0.27}, {"ligand": "Cl", "count": 3, "distances_Å": {"Zr–Cl": 2.316}, "bond_order": 1.07, "relaxed_force_constant_N_per_m": 245, "ligand's_intrinsic_charge_e": -0.32}], "angles_degrees": {"Cl–Zr–Cl": [113, 114], "Cl–Zr–H": [105]}, "centre's_charge_e": {"intrinsic": 1.24, "Bader": 2.3}, "dipole_moment_D": 0.15, "highest_filled_level_eV": -9.16, "orbital_gap_eV": 6.48, "zero_point_energy_kJ_per_mol": 25.2, "entropy_at_298_K_J_per_mol_K": 346, "strongest_harmonic_infrared_bands_[cm⁻¹,km/mol]": [[384, 12], [397, 59], [504, 295], [1745, 245]], "atoms_Å": "Zr 0.000 0.000 0.000; H 0.435 -1.769 0.099; Cl 0.145 0.534 -2.249; Cl 1.575 1.089 1.302; Cl -2.151 0.147 0.848"}}, {"species": "HN=CMe2", "name": "2-propanimine", "formula": "C3H7N", "smiles": "CC(C)=N", "spin": "singlet"}], "run_times": ["search over shapes, conformers and spins, with the learned potential OrbMol-v2, 3 runs (5 to 16 atoms): 21 to 90 s each on 4 vCPUs (AMD EPYC).", "PBE0-D3(BJ) relaxations and vibrations, in the DFT code (16 atoms): 353 s on 8 vCPUs (AMD EPYC).", "single points in four functionals, with PBE0's charges and bond orders, in the DFT code, 2 runs (16 atoms): 119 to 140 s each on 8 vCPUs (AMD EPYC).", "PBE0-D3(BJ) relaxations and vibrations, in the DFT code, 2 runs (5 to 11 atoms): 34 to 275 s each on 4 vCPUs (AMD EPYC).", "single points in four functionals, with PBE0's charges and bond orders, in the DFT code, 2 runs (5 to 11 atoms): 56 to 81 s each on 4 vCPUs (AMD EPYC).", "PBE0 single points without and with spin–orbit coupling, in the DFT code, 2 runs (16 atoms): 21 to 26 s each on 8 vCPUs (AMD EPYC).", "CCSD(T) in a triple-zeta basis, and MP2 in a quadruple-zeta one, in the DFT code, 2 runs (16 atoms): 448 to 516 s each on 16 vCPUs (AMD EPYC).", "PBE0 single points without and with spin–orbit coupling, in the DFT code, 2 runs (5 to 11 atoms): 6 to 7 s each on 4 vCPUs (AMD EPYC).", "CCSD(T) in a triple-zeta basis, and MP2 in a quadruple-zeta one, in the DFT code, 2 runs (5 to 11 atoms): 25 to 27 s each on 8 vCPUs (AMD EPYC).", "search for the saddle point, with the learned potential OrbMol-v2 (16 atoms): 133 s on 4 vCPUs (AMD EPYC).", "PBE0-D3(BJ) saddle search and vibrations, in the DFT code (16 atoms): 876 s on 8 vCPUs (AMD EPYC)."]}